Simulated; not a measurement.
{"series": "A molecule breaks one of a surface atom's bonds (the etchant: H₂O; the proton's relay: none; the surface: α-quartz SiO₂(0001) with 9.7 F per nm²; the site: 1; the atom's end groups at first: F₂; the kind of bond: one to the solid; the earlier steps' gas: HF)", "what_changes": "the number of earlier steps on that atom", "about": "These values are gathered from the members' own records, and the series may have further members that aren't given here. A pair of members is compared in the methods that have both. The methods disagree on it if two put it in opposite orders, each by more than any stated margin, and it's otherwise too close to tell if one is within that margin. Signs are counted likewise. A percentage is null where the mean size is within the margin. Agreement between methods doesn't show that they're right.", "quantities": [{"quantity": "the barrier from the lowest earlier minimum on the surface to the saddle, in eV", "methods_and_checks": ["Plane-wave PAW DFT on slabs in VASP 6.6.1, with no zero-point terms. A learned potential proposed the structures, r²SCAN+rVV10 converged them, and any other method is a single point on those. Where 17 saddles from the same search were set against experiments, mostly for small molecules on silicon and metals, r²SCAN+rVV10's energy from the gas was off by 0.38 eV on average (70% of their mean size), and too low in 16. Against seven measured activation energies of eliminations from silanes, halodisilanes and germanes in the gas, r²SCAN+rVV10 with zero-point terms was off by 0.18 eV on average (8%), and missed our mark on the changes between like reactions (0.28 eV off, or about 100% of their mean size). On those molecules ωB97M-V (7%) and CCSD(T) (5%) met our marks. The highest step of one atom's removal didn't predict the measured activation energies of eight whole etches of Si and SiO₂, and missed our mark. Three of those, all by halogens or their atoms, had a stage for which no path to a stable product was found, and the other five were off by 0.8 eV on average (about 80%). These checks, and any counts of repeated searches, are from calculations in our DFT code, another code. The quickest 26 of 28 steps that were searched afresh in both codes had the same sort of outcome, though in one a search found only a part of the path. Their r²SCAN+rVV10 barriers and other energies differed by a mean 0.018 eV (under 2%), and by at most 0.05 eV but for two reaction energies (0.13 and 0.28 eV), whose searches probably found different products. The other 2 weren't compared. RPBE has no dispersion term, so can put a state that dispersion binds, as it does a large adsorbed molecule, far too high. The methods' agreement is therefore also counted without it. A value “on a cluster” is a hybrid's on the slab, corrected to the named method on a cluster that is cut from it, and so isn't independent of that hybrid's."], "members": [{"member": "0, (*O)₂SiF₂, bond to *O (a back bond)", "note": "Its own record lists a doubt.", "r²SCAN+rVV10": 1.12, "CCSD(T) on a cluster": 1.35, "HSE06-D3(BJ)": 1.17, "rev-vdW-DF2": 1.06, "RPBE": 1.32, "ωB97M-V on a cluster": 1.25}, {"member": "1, (*O)SiF₃, bond to *O (a back bond)", "note": "Its own record lists a doubt.", "r²SCAN+rVV10": 1.11, "CCSD(T) on a cluster": 1.35, "HSE06-D3(BJ)": 1.17, "rev-vdW-DF2": 1.05, "RPBE": 1.37, "ωB97M-V on a cluster": 1.21}], "agreement": {"margin": 0.03, "all methods but CCSD(T) on a cluster and RPBE and ωB97M-V on a cluster": {"on_each_member's_sign": {"agree": 2, "disagree": 0}, "on_each_pair's_order": {"agree": 0, "disagree": 0, "too_close_to_tell": 1}}, "all methods": {"on_each_member's_sign": {"agree": 2, "disagree": 0}, "on_each_pair's_order": {"agree": 0, "disagree": 1}}, "HSE06-D3(BJ) against r²SCAN+rVV10": {"on_each_member's_sign": {"agree": 2, "disagree": 0}, "on_each_pair's_order": {"agree": 0, "disagree": 0, "too_close_to_tell": 1}, "mean_difference": 0.055, "mean_absolute_difference_as_percent_of_the_mean_size": 4.9, "mean_absolute_difference_in_changes_between_members_as_percent_of_their_mean_size": null}, "rev-vdW-DF2 against r²SCAN+rVV10": {"on_each_member's_sign": {"agree": 2, "disagree": 0}, "on_each_pair's_order": {"agree": 0, "disagree": 0, "too_close_to_tell": 1}, "mean_difference": -0.06, "mean_absolute_difference_as_percent_of_the_mean_size": 5.4, "mean_absolute_difference_in_changes_between_members_as_percent_of_their_mean_size": null}, "CCSD(T) on a cluster against r²SCAN+rVV10": {"on_each_member's_sign": {"agree": 2, "disagree": 0}, "on_each_pair's_order": {"agree": 0, "disagree": 0, "too_close_to_tell": 1}, "mean_difference": 0.235, "mean_absolute_difference_as_percent_of_the_mean_size": 21.1, "mean_absolute_difference_in_changes_between_members_as_percent_of_their_mean_size": null}, "RPBE against r²SCAN+rVV10": {"on_each_member's_sign": {"agree": 2, "disagree": 0}, "on_each_pair's_order": {"agree": 0, "disagree": 0, "too_close_to_tell": 1}, "mean_difference": 0.23, "mean_absolute_difference_as_percent_of_the_mean_size": 20.6, "mean_absolute_difference_in_changes_between_members_as_percent_of_their_mean_size": null}, "ωB97M-V on a cluster against r²SCAN+rVV10": {"on_each_member's_sign": {"agree": 2, "disagree": 0}, "on_each_pair's_order": {"agree": 0, "disagree": 0, "too_close_to_tell": 1}, "mean_difference": 0.115, "mean_absolute_difference_as_percent_of_the_mean_size": 10.3, "mean_absolute_difference_in_changes_between_members_as_percent_of_their_mean_size": null}}}, {"quantity": "the largest rise on the whole way from the reactants to the products, any desorption included, in eV", "methods_and_checks": ["Plane-wave PAW DFT on slabs in VASP 6.6.1, with no zero-point terms. A learned potential proposed the structures, r²SCAN+rVV10 converged them, and any other method is a single point on those. Where 17 saddles from the same search were set against experiments, mostly for small molecules on silicon and metals, r²SCAN+rVV10's energy from the gas was off by 0.38 eV on average (70% of their mean size), and too low in 16. Against seven measured activation energies of eliminations from silanes, halodisilanes and germanes in the gas, r²SCAN+rVV10 with zero-point terms was off by 0.18 eV on average (8%), and missed our mark on the changes between like reactions (0.28 eV off, or about 100% of their mean size). On those molecules ωB97M-V (7%) and CCSD(T) (5%) met our marks. The highest step of one atom's removal didn't predict the measured activation energies of eight whole etches of Si and SiO₂, and missed our mark. Three of those, all by halogens or their atoms, had a stage for which no path to a stable product was found, and the other five were off by 0.8 eV on average (about 80%). These checks, and any counts of repeated searches, are from calculations in our DFT code, another code. The quickest 26 of 28 steps that were searched afresh in both codes had the same sort of outcome, though in one a search found only a part of the path. Their r²SCAN+rVV10 barriers and other energies differed by a mean 0.018 eV (under 2%), and by at most 0.05 eV but for two reaction energies (0.13 and 0.28 eV), whose searches probably found different products. The other 2 weren't compared. RPBE has no dispersion term, so can put a state that dispersion binds, as it does a large adsorbed molecule, far too high. The methods' agreement is therefore also counted without it. A value “on a cluster” is a hybrid's on the slab, corrected to the named method on a cluster that is cut from it, and so isn't independent of that hybrid's."], "members": [{"member": "0, (*O)₂SiF₂, bond to *O (a back bond)", "note": "Its own record lists a doubt.", "r²SCAN+rVV10": 1.12, "CCSD(T) on a cluster": 1.35, "HSE06-D3(BJ)": 1.17, "rev-vdW-DF2": 1.06, "RPBE": 1.32, "ωB97M-V on a cluster": 1.25}, {"member": "1, (*O)SiF₃, bond to *O (a back bond)", "note": "Its own record lists a doubt.", "r²SCAN+rVV10": 1.11, "CCSD(T) on a cluster": 1.35, "HSE06-D3(BJ)": 1.17, "rev-vdW-DF2": 1.05, "RPBE": 1.37, "ωB97M-V on a cluster": 1.21}], "agreement": {"margin": 0.03, "all methods but CCSD(T) on a cluster and RPBE and ωB97M-V on a cluster": {"on_each_member's_sign": {"agree": 2, "disagree": 0}, "on_each_pair's_order": {"agree": 0, "disagree": 0, "too_close_to_tell": 1}}, "all methods": {"on_each_member's_sign": {"agree": 2, "disagree": 0}, "on_each_pair's_order": {"agree": 0, "disagree": 1}}, "HSE06-D3(BJ) against r²SCAN+rVV10": {"on_each_member's_sign": {"agree": 2, "disagree": 0}, "on_each_pair's_order": {"agree": 0, "disagree": 0, "too_close_to_tell": 1}, "mean_difference": 0.055, "mean_absolute_difference_as_percent_of_the_mean_size": 4.9, "mean_absolute_difference_in_changes_between_members_as_percent_of_their_mean_size": null}, "rev-vdW-DF2 against r²SCAN+rVV10": {"on_each_member's_sign": {"agree": 2, "disagree": 0}, "on_each_pair's_order": {"agree": 0, "disagree": 0, "too_close_to_tell": 1}, "mean_difference": -0.06, "mean_absolute_difference_as_percent_of_the_mean_size": 5.4, "mean_absolute_difference_in_changes_between_members_as_percent_of_their_mean_size": null}, "CCSD(T) on a cluster against r²SCAN+rVV10": {"on_each_member's_sign": {"agree": 2, "disagree": 0}, "on_each_pair's_order": {"agree": 0, "disagree": 0, "too_close_to_tell": 1}, "mean_difference": 0.235, "mean_absolute_difference_as_percent_of_the_mean_size": 21.1, "mean_absolute_difference_in_changes_between_members_as_percent_of_their_mean_size": null}, "RPBE against r²SCAN+rVV10": {"on_each_member's_sign": {"agree": 2, "disagree": 0}, "on_each_pair's_order": {"agree": 0, "disagree": 0, "too_close_to_tell": 1}, "mean_difference": 0.23, "mean_absolute_difference_as_percent_of_the_mean_size": 20.6, "mean_absolute_difference_in_changes_between_members_as_percent_of_their_mean_size": null}, "ωB97M-V on a cluster against r²SCAN+rVV10": {"on_each_member's_sign": {"agree": 2, "disagree": 0}, "on_each_pair's_order": {"agree": 0, "disagree": 0, "too_close_to_tell": 1}, "mean_difference": 0.115, "mean_absolute_difference_as_percent_of_the_mean_size": 10.3, "mean_absolute_difference_in_changes_between_members_as_percent_of_their_mean_size": null}}}, {"quantity": "the saddle's energy from the gas, in eV", "methods_and_checks": ["Plane-wave PAW DFT on slabs in VASP 6.6.1, with no zero-point terms. A learned potential proposed the structures, r²SCAN+rVV10 converged them, and any other method is a single point on those. Where 17 saddles from the same search were set against experiments, mostly for small molecules on silicon and metals, r²SCAN+rVV10's energy from the gas was off by 0.38 eV on average (70% of their mean size), and too low in 16. Against seven measured activation energies of eliminations from silanes, halodisilanes and germanes in the gas, r²SCAN+rVV10 with zero-point terms was off by 0.18 eV on average (8%), and missed our mark on the changes between like reactions (0.28 eV off, or about 100% of their mean size). On those molecules ωB97M-V (7%) and CCSD(T) (5%) met our marks. The highest step of one atom's removal didn't predict the measured activation energies of eight whole etches of Si and SiO₂, and missed our mark. Three of those, all by halogens or their atoms, had a stage for which no path to a stable product was found, and the other five were off by 0.8 eV on average (about 80%). These checks, and any counts of repeated searches, are from calculations in our DFT code, another code. The quickest 26 of 28 steps that were searched afresh in both codes had the same sort of outcome, though in one a search found only a part of the path. Their r²SCAN+rVV10 barriers and other energies differed by a mean 0.018 eV (under 2%), and by at most 0.05 eV but for two reaction energies (0.13 and 0.28 eV), whose searches probably found different products. The other 2 weren't compared. RPBE has no dispersion term, so can put a state that dispersion binds, as it does a large adsorbed molecule, far too high. The methods' agreement is therefore also counted without it. A value “on a cluster” is a hybrid's on the slab, corrected to the named method on a cluster that is cut from it, and so isn't independent of that hybrid's."], "members": [{"member": "0, (*O)₂SiF₂, bond to *O (a back bond)", "note": "Its own record lists a doubt.", "r²SCAN+rVV10": 0.76, "CCSD(T) on a cluster": 1.07, "HSE06-D3(BJ)": 0.9, "rev-vdW-DF2": 0.78, "RPBE": 1.34, "ωB97M-V on a cluster": 0.93}, {"member": "1, (*O)SiF₃, bond to *O (a back bond)", "note": "Its own record lists a doubt.", "r²SCAN+rVV10": 0.76, "CCSD(T) on a cluster": 1.07, "HSE06-D3(BJ)": 0.89, "rev-vdW-DF2": 0.77, "RPBE": 1.38, "ωB97M-V on a cluster": 0.93}], "agreement": {"margin": 0.03, "all methods but CCSD(T) on a cluster and RPBE and ωB97M-V on a cluster": {"on_each_member's_sign": {"agree": 2, "disagree": 0}, "on_each_pair's_order": {"agree": 0, "disagree": 0, "too_close_to_tell": 1}}, "all methods": {"on_each_member's_sign": {"agree": 2, "disagree": 0}, "on_each_pair's_order": {"agree": 0, "disagree": 0, "too_close_to_tell": 1}}, "HSE06-D3(BJ) against r²SCAN+rVV10": {"on_each_member's_sign": {"agree": 2, "disagree": 0}, "on_each_pair's_order": {"agree": 0, "disagree": 0, "too_close_to_tell": 1}, "mean_difference": 0.135, "mean_absolute_difference_as_percent_of_the_mean_size": 17.8, "mean_absolute_difference_in_changes_between_members_as_percent_of_their_mean_size": null}, "rev-vdW-DF2 against r²SCAN+rVV10": {"on_each_member's_sign": {"agree": 2, "disagree": 0}, "on_each_pair's_order": {"agree": 0, "disagree": 0, "too_close_to_tell": 1}, "mean_difference": 0.015, "mean_absolute_difference_as_percent_of_the_mean_size": 2.0, "mean_absolute_difference_in_changes_between_members_as_percent_of_their_mean_size": null}, "CCSD(T) on a cluster against r²SCAN+rVV10": {"on_each_member's_sign": {"agree": 2, "disagree": 0}, "on_each_pair's_order": {"agree": 0, "disagree": 0, "too_close_to_tell": 1}, "mean_difference": 0.31, "mean_absolute_difference_as_percent_of_the_mean_size": 40.8, "mean_absolute_difference_in_changes_between_members_as_percent_of_their_mean_size": null}, "RPBE against r²SCAN+rVV10": {"on_each_member's_sign": {"agree": 2, "disagree": 0}, "on_each_pair's_order": {"agree": 0, "disagree": 0, "too_close_to_tell": 1}, "mean_difference": 0.6, "mean_absolute_difference_as_percent_of_the_mean_size": 78.9, "mean_absolute_difference_in_changes_between_members_as_percent_of_their_mean_size": null}, "ωB97M-V on a cluster against r²SCAN+rVV10": {"on_each_member's_sign": {"agree": 2, "disagree": 0}, "on_each_pair's_order": {"agree": 0, "disagree": 0, "too_close_to_tell": 1}, "mean_difference": 0.17, "mean_absolute_difference_as_percent_of_the_mean_size": 22.4, "mean_absolute_difference_in_changes_between_members_as_percent_of_their_mean_size": null}}}, {"quantity": "the adsorption energy, in eV", "methods_and_checks": ["Plane-wave PAW DFT on slabs in VASP 6.6.1, with no zero-point terms. A learned potential proposed the structures, r²SCAN+rVV10 converged them, and any other method is a single point on those. Where 17 saddles from the same search were set against experiments, mostly for small molecules on silicon and metals, r²SCAN+rVV10's energy from the gas was off by 0.38 eV on average (70% of their mean size), and too low in 16. Against seven measured activation energies of eliminations from silanes, halodisilanes and germanes in the gas, r²SCAN+rVV10 with zero-point terms was off by 0.18 eV on average (8%), and missed our mark on the changes between like reactions (0.28 eV off, or about 100% of their mean size). On those molecules ωB97M-V (7%) and CCSD(T) (5%) met our marks. The highest step of one atom's removal didn't predict the measured activation energies of eight whole etches of Si and SiO₂, and missed our mark. Three of those, all by halogens or their atoms, had a stage for which no path to a stable product was found, and the other five were off by 0.8 eV on average (about 80%). These checks, and any counts of repeated searches, are from calculations in our DFT code, another code. The quickest 26 of 28 steps that were searched afresh in both codes had the same sort of outcome, though in one a search found only a part of the path. Their r²SCAN+rVV10 barriers and other energies differed by a mean 0.018 eV (under 2%), and by at most 0.05 eV but for two reaction energies (0.13 and 0.28 eV), whose searches probably found different products. The other 2 weren't compared. RPBE has no dispersion term, so can put a state that dispersion binds, as it does a large adsorbed molecule, far too high. The methods' agreement is therefore also counted without it. A value “on a cluster” is a hybrid's on the slab, corrected to the named method on a cluster that is cut from it, and so isn't independent of that hybrid's."], "members": [{"member": "0, (*O)₂SiF₂, bond to *O (a back bond)", "note": "Its own record lists a doubt.", "r²SCAN+rVV10": -0.36, "CCSD(T) on a cluster": -0.28, "HSE06-D3(BJ)": -0.28, "rev-vdW-DF2": -0.28, "RPBE": 0.02, "ωB97M-V on a cluster": -0.32}, {"member": "1, (*O)SiF₃, bond to *O (a back bond)", "note": "Its own record lists a doubt.", "r²SCAN+rVV10": -0.35, "CCSD(T) on a cluster": -0.27, "HSE06-D3(BJ)": -0.28, "rev-vdW-DF2": -0.28, "RPBE": 0.01, "ωB97M-V on a cluster": -0.28}], "agreement": {"margin": 0.03, "all methods but CCSD(T) on a cluster and RPBE and ωB97M-V on a cluster": {"on_each_member's_sign": {"agree": 2, "disagree": 0}, "on_each_pair's_order": {"agree": 0, "disagree": 0, "too_close_to_tell": 1}}, "all methods": {"on_each_member's_sign": {"agree": 0, "disagree": 0, "too_close_to_tell": 2}, "on_each_pair's_order": {"agree": 0, "disagree": 0, "too_close_to_tell": 1}}, "HSE06-D3(BJ) against r²SCAN+rVV10": {"on_each_member's_sign": {"agree": 2, "disagree": 0}, "on_each_pair's_order": {"agree": 0, "disagree": 0, "too_close_to_tell": 1}, "mean_difference": 0.075, "mean_absolute_difference_as_percent_of_the_mean_size": 21.1, "mean_absolute_difference_in_changes_between_members_as_percent_of_their_mean_size": null}, "rev-vdW-DF2 against r²SCAN+rVV10": {"on_each_member's_sign": {"agree": 2, "disagree": 0}, "on_each_pair's_order": {"agree": 0, "disagree": 0, "too_close_to_tell": 1}, "mean_difference": 0.075, "mean_absolute_difference_as_percent_of_the_mean_size": 21.1, "mean_absolute_difference_in_changes_between_members_as_percent_of_their_mean_size": null}, "CCSD(T) on a cluster against r²SCAN+rVV10": {"on_each_member's_sign": {"agree": 2, "disagree": 0}, "on_each_pair's_order": {"agree": 0, "disagree": 0, "too_close_to_tell": 1}, "mean_difference": 0.08, "mean_absolute_difference_as_percent_of_the_mean_size": 22.5, "mean_absolute_difference_in_changes_between_members_as_percent_of_their_mean_size": null}, "RPBE against r²SCAN+rVV10": {"on_each_member's_sign": {"agree": 0, "disagree": 0, "too_close_to_tell": 2}, "on_each_pair's_order": {"agree": 0, "disagree": 0, "too_close_to_tell": 1}, "mean_difference": 0.37, "mean_absolute_difference_as_percent_of_the_mean_size": 104.2, "mean_absolute_difference_in_changes_between_members_as_percent_of_their_mean_size": null}, "ωB97M-V on a cluster against r²SCAN+rVV10": {"on_each_member's_sign": {"agree": 2, "disagree": 0}, "on_each_pair's_order": {"agree": 0, "disagree": 0, "too_close_to_tell": 1}, "mean_difference": 0.055, "mean_absolute_difference_as_percent_of_the_mean_size": 15.5, "mean_absolute_difference_in_changes_between_members_as_percent_of_their_mean_size": null}}}, {"quantity": "the reaction energy, in eV", "methods_and_checks": ["Plane-wave PAW DFT on slabs in VASP 6.6.1, with no zero-point terms. A learned potential proposed the structures, r²SCAN+rVV10 converged them, and any other method is a single point on those. Where 17 saddles from the same search were set against experiments, mostly for small molecules on silicon and metals, r²SCAN+rVV10's energy from the gas was off by 0.38 eV on average (70% of their mean size), and too low in 16. Against seven measured activation energies of eliminations from silanes, halodisilanes and germanes in the gas, r²SCAN+rVV10 with zero-point terms was off by 0.18 eV on average (8%), and missed our mark on the changes between like reactions (0.28 eV off, or about 100% of their mean size). On those molecules ωB97M-V (7%) and CCSD(T) (5%) met our marks. The highest step of one atom's removal didn't predict the measured activation energies of eight whole etches of Si and SiO₂, and missed our mark. Three of those, all by halogens or their atoms, had a stage for which no path to a stable product was found, and the other five were off by 0.8 eV on average (about 80%). These checks, and any counts of repeated searches, are from calculations in our DFT code, another code. The quickest 26 of 28 steps that were searched afresh in both codes had the same sort of outcome, though in one a search found only a part of the path. Their r²SCAN+rVV10 barriers and other energies differed by a mean 0.018 eV (under 2%), and by at most 0.05 eV but for two reaction energies (0.13 and 0.28 eV), whose searches probably found different products. The other 2 weren't compared. RPBE has no dispersion term, so can put a state that dispersion binds, as it does a large adsorbed molecule, far too high. The methods' agreement is therefore also counted without it. A value “on a cluster” is a hybrid's on the slab, corrected to the named method on a cluster that is cut from it, and so isn't independent of that hybrid's."], "members": [{"member": "0, (*O)₂SiF₂, bond to *O (a back bond)", "note": "Its own record lists a doubt.", "r²SCAN+rVV10": -0.22, "CCSD(T) on a cluster": -0.05, "HSE06-D3(BJ)": -0.11, "rev-vdW-DF2": -0.15, "RPBE": 0.19, "ωB97M-V on a cluster": -0.11}, {"member": "1, (*O)SiF₃, bond to *O (a back bond)", "note": "Its own record lists a doubt.", "r²SCAN+rVV10": 0.25, "CCSD(T) on a cluster": 0.25, "HSE06-D3(BJ)": 0.21, "rev-vdW-DF2": 0.14, "RPBE": -0.37, "ωB97M-V on a cluster": 0.21}], "agreement": {"margin": 0.03, "all methods but CCSD(T) on a cluster and RPBE and ωB97M-V on a cluster": {"on_each_member's_sign": {"agree": 2, "disagree": 0}, "on_each_pair's_order": {"agree": 1, "disagree": 0}}, "all methods": {"on_each_member's_sign": {"agree": 0, "disagree": 2}, "on_each_pair's_order": {"agree": 0, "disagree": 1}}, "HSE06-D3(BJ) against r²SCAN+rVV10": {"on_each_member's_sign": {"agree": 2, "disagree": 0}, "on_each_pair's_order": {"agree": 1, "disagree": 0}, "mean_difference": 0.035, "mean_absolute_difference_as_percent_of_the_mean_size": 31.9, "mean_absolute_difference_in_changes_between_members_as_percent_of_their_mean_size": 31.9}, "rev-vdW-DF2 against r²SCAN+rVV10": {"on_each_member's_sign": {"agree": 2, "disagree": 0}, "on_each_pair's_order": {"agree": 1, "disagree": 0}, "mean_difference": -0.02, "mean_absolute_difference_as_percent_of_the_mean_size": 38.3, "mean_absolute_difference_in_changes_between_members_as_percent_of_their_mean_size": 38.3}, "CCSD(T) on a cluster against r²SCAN+rVV10": {"on_each_member's_sign": {"agree": 2, "disagree": 0}, "on_each_pair's_order": {"agree": 1, "disagree": 0}, "mean_difference": 0.085, "mean_absolute_difference_as_percent_of_the_mean_size": 36.2, "mean_absolute_difference_in_changes_between_members_as_percent_of_their_mean_size": 36.2}, "RPBE against r²SCAN+rVV10": {"on_each_member's_sign": {"agree": 0, "disagree": 2}, "on_each_pair's_order": {"agree": 0, "disagree": 1}, "mean_difference": -0.105, "mean_absolute_difference_as_percent_of_the_mean_size": 219.1, "mean_absolute_difference_in_changes_between_members_as_percent_of_their_mean_size": 219.1}, "ωB97M-V on a cluster against r²SCAN+rVV10": {"on_each_member's_sign": {"agree": 2, "disagree": 0}, "on_each_pair's_order": {"agree": 1, "disagree": 0}, "mean_difference": 0.035, "mean_absolute_difference_as_percent_of_the_mean_size": 31.9, "mean_absolute_difference_in_changes_between_members_as_percent_of_their_mean_size": 31.9}}}]}